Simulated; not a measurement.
{"series": "Si atoms through sheets with one chalcogen vacancy in the upper face", "what_changes": "the sheet", "about": "These values are gathered from the members' own records, and the series may have further members that aren't given here. A pair of members is compared in the methods that have both. The methods disagree on it if two put it in opposite orders, each by more than any stated margin, and it's otherwise too close to tell if one is within that margin. Signs are counted likewise. A percentage is null where the mean size is within the margin. Agreement between methods doesn't show that they're right.", "quantities": [{"quantity": "the barrier for one neutral atom to pass through, from where it lands on the upper face (0 where it falls into the opening; a low one can hide a deep trap, as it leaves out the energy to get away), in eV", "methods_and_checks": ["Plane-wave PAW DFT in VASP 6.6.1, on a neutral, free-standing sheet. r²SCAN+rVV10 (in TaS₂ and NbS₂, rev-vdW-DF2) relaxed the minima and paths, which the learned potential PET-MAD-S 1.6 proposed, and the other functionals are single points at its structures. Energies are static, with no zero-point terms. This kind missed its only measured barrier: r²SCAN+rVV10 gives 4.2 eV for H through flat graphene, four times the 1.0 eV that one lab infers for it (Sun et al., arXiv:1912.09220), perhaps of another process. H's binding to graphene is within 3% of a value inferred from its lifetime on graphite, and Si's bond in graphene's vacancy within 4% of its imaged length. Six of seven observed sites or moments are right. The exception is H on h-BN, which is seen on B in a thin film, and here rests unbonded. Nothing is checked for the chalcogenides, or for a barrier at a defect. The search can miss a lower path or minimum. Two random cases that were searched again, harder and from another seed, gave the same within 1 meV, which is too few to say how often. The cell's size is still untested for atoms. The other functionals are at the main one's lattice constant, so part of their spread is strain. In graphene and h-BN, RPBE gains about 0.8 eV for each Å by which the sheet's bonds lengthen in all, which can be most of a low barrier, and rev-vdW-DF2 a third of that. "], "members": [{"member": "monolayer 1H-WSe₂", "r²SCAN+rVV10": 4.41, "HSE06+D3(BJ)": 4.77, "rev-vdW-DF2": 4.31, "RPBE+D3(0)": 4.17}, {"member": "monolayer 1H-WS₂", "note": "In r²SCAN+rVV10 the top lies 0.7 eV over the free atom, so a landed atom leaves the sheet more easily than it passes, unless leaving has as high a barrier, which wasn't calculated. In r²SCAN+rVV10 the cell's moment is 2 μB at the upper landing and 0 at the top, so the barrier assumes that the spin changes freely on the way.", "r²SCAN+rVV10": 4.42, "HSE06+D3(BJ)": 4.42, "rev-vdW-DF2": 4.33, "RPBE+D3(0)": 4.35}], "agreement": {"margin": 0.1, "all methods": {"on_each_member's_sign": {"agree": 2, "disagree": 0}, "on_each_pair's_order": {"agree": 0, "disagree": 1}}, "HSE06+D3(BJ) against r²SCAN+rVV10": {"on_each_member's_sign": {"agree": 2, "disagree": 0}, "on_each_pair's_order": {"agree": 0, "disagree": 0, "too_close_to_tell": 1}, "mean_difference": 0.18, "mean_absolute_difference_as_percent_of_the_mean_size": 4.1, "mean_absolute_difference_in_changes_between_members_as_percent_of_their_mean_size": null}, "rev-vdW-DF2 against r²SCAN+rVV10": {"on_each_member's_sign": {"agree": 2, "disagree": 0}, "on_each_pair's_order": {"agree": 0, "disagree": 0, "too_close_to_tell": 1}, "mean_difference": -0.095, "mean_absolute_difference_as_percent_of_the_mean_size": 2.2, "mean_absolute_difference_in_changes_between_members_as_percent_of_their_mean_size": null}, "RPBE+D3(0) against r²SCAN+rVV10": {"on_each_member's_sign": {"agree": 2, "disagree": 0}, "on_each_pair's_order": {"agree": 0, "disagree": 0, "too_close_to_tell": 1}, "mean_difference": -0.155, "mean_absolute_difference_as_percent_of_the_mean_size": 3.5, "mean_absolute_difference_in_changes_between_members_as_percent_of_their_mean_size": null}}}, {"quantity": "the atom's binding energy in the deepest minimum that was found at the opening with the sheet's atoms in their places, from the free atom (positive where it binds), in eV", "methods_and_checks": ["Plane-wave PAW DFT in VASP 6.6.1, on a neutral, free-standing sheet. r²SCAN+rVV10 (in TaS₂ and NbS₂, rev-vdW-DF2) relaxed the minima and paths, which the learned potential PET-MAD-S 1.6 proposed, and the other functionals are single points at its structures. Energies are static, with no zero-point terms. This kind missed its only measured barrier: r²SCAN+rVV10 gives 4.2 eV for H through flat graphene, four times the 1.0 eV that one lab infers for it (Sun et al., arXiv:1912.09220), perhaps of another process. H's binding to graphene is within 3% of a value inferred from its lifetime on graphite, and Si's bond in graphene's vacancy within 4% of its imaged length. Six of seven observed sites or moments are right. The exception is H on h-BN, which is seen on B in a thin film, and here rests unbonded. Nothing is checked for the chalcogenides, or for a barrier at a defect. The search can miss a lower path or minimum. Two random cases that were searched again, harder and from another seed, gave the same within 1 meV, which is too few to say how often. The cell's size is still untested for atoms. The other functionals are at the main one's lattice constant, so part of their spread is strain. In graphene and h-BN, RPBE gains about 0.8 eV for each Å by which the sheet's bonds lengthen in all, which can be most of a low barrier, and rev-vdW-DF2 a third of that. "], "members": [{"member": "monolayer 1H-WSe₂", "r²SCAN+rVV10": 4.56, "HSE06+D3(BJ)": 5.21, "rev-vdW-DF2": 4.47, "RPBE+D3(0)": 4.26}, {"member": "monolayer 1H-WS₂", "r²SCAN+rVV10": 3.75, "HSE06+D3(BJ)": 4.2, "rev-vdW-DF2": 3.67, "RPBE+D3(0)": 3.49}], "agreement": {"margin": 0.1, "all methods": {"on_each_member's_sign": {"agree": 2, "disagree": 0}, "on_each_pair's_order": {"agree": 1, "disagree": 0}}, "HSE06+D3(BJ) against r²SCAN+rVV10": {"on_each_member's_sign": {"agree": 2, "disagree": 0}, "on_each_pair's_order": {"agree": 1, "disagree": 0}, "mean_difference": 0.55, "mean_absolute_difference_as_percent_of_the_mean_size": 13.2, "mean_absolute_difference_in_changes_between_members_as_percent_of_their_mean_size": 24.7}, "rev-vdW-DF2 against r²SCAN+rVV10": {"on_each_member's_sign": {"agree": 2, "disagree": 0}, "on_each_pair's_order": {"agree": 1, "disagree": 0}, "mean_difference": -0.085, "mean_absolute_difference_as_percent_of_the_mean_size": 2.0, "mean_absolute_difference_in_changes_between_members_as_percent_of_their_mean_size": 1.2}, "RPBE+D3(0) against r²SCAN+rVV10": {"on_each_member's_sign": {"agree": 2, "disagree": 0}, "on_each_pair's_order": {"agree": 1, "disagree": 0}, "mean_difference": -0.28, "mean_absolute_difference_as_percent_of_the_mean_size": 6.7, "mean_absolute_difference_in_changes_between_members_as_percent_of_their_mean_size": 4.9}}}]}